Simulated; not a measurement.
{"formula": "Cd3ZnS4", "space_group": "P-43m", "property": "Seebeck coefficient against doping and temperature", "of": {"carriers": "electrons"}, "method": {"name": "Boltzmann equation at a constant relaxation time, on HSE06's bands with spin–orbit coupling, as our own script fitted them to its levels and r²SCAN's", "program": "The DFT code and BoltzTraP2 26.3.1"}, "notes": ["BoltzTraP2 interpolated the bands from 94 k-points that symmetry leaves distinct, and misses further points near the edges by about 1 meV.", "Each mass is that of one parabolic band with as many electrons and the same conductivity or Seebeck coefficient.", "While one sign of carrier conducts, the coefficient depends on how the relaxation time changes with energy, and not on its length. The second set of values has scattering in proportion to the density of states, which in doped crystals missed measurements by more, nearly always falling short, and sometimes had the wrong sign.", "The highest power factor is sought among the dopings of 10¹⁷ to 10²¹ per cm³ that give the coefficient the carriers' own sign, and leave the Fermi level within 0.5 eV of the gap.", "Doping only moves the Fermi level in the static crystal's bands, which is crude at 10²¹ per cm³. Phonon drag and polarons are left out, and whether the crystal can be so doped or so heated isn't calculated.", "The remaining notes are on the crystal's structure and ground state.", "The gap in r²SCAN is typically 20 to 30% too narrow, by our tests."], "caution": "Some of these results are doubtful; see the notes after them.", "values": {"net_doping_per_cm3": [1e+18, 1e+19, 1e+20, 1e+21], "seebeck_coefficient_microvolt_per_K": {"300 K": [-274, -107, -28, null], "600 K": [-364, -179, -56, null], "900 K": [-420, -229, -82, null]}, "seebeck_coefficient_with_scattering_by_density_of_states_microvolt_per_K": {"300 K": [-225, -72, -11, null], "600 K": [-311, -132, -24, null], "900 K": [-363, -175, -39, null]}, "conductivity_over_relaxation_time_1e18_per_ohm_m_s": {"300 K": [0.15, 1.4, 12, null], "600 K": [0.14, 1.4, 11, null], "900 K": [0.14, 1.3, 11, null]}, "fermi_level_above_the_conduction_band_bottom_eV": {"300 K": [-0.01, 0.08, 0.38, null], "600 K": [-0.09, 0.06, 0.37, null], "900 K": [-0.18, 0.02, 0.35, null]}, "conductivity_mass_in_electron_masses": {"300 K": [0.19, 0.19, 0.24, null], "600 K": [0.2, 0.2, 0.25, null], "900 K": [0.21, 0.21, 0.25, null]}, "seebeck_mass_in_electron_masses": {"300 K": [0.18, 0.18, 0.2, null], "600 K": [0.18, 0.19, 0.2, null], "900 K": [0.19, 0.19, 0.21, null]}, "highest_power_factor_over_relaxation_time_1e10_W_per_m_K2_s": {"300 K": 1.7, "600 K": 4.7, "900 K": 8.4}, "doping_at_that_power_factor_per_cm3": {"300 K": 6e+18, "600 K": 2e+19, "900 K": 4e+19}, "seebeck_coefficient_at_that_power_factor_microvolt_per_K": {"300 K": -136, "600 K": -134, "900 K": -136}, "gap_of_these_bands_eV": 2.31}, "structure": {"cell": {"a": 5.753}, "sites": [["Cd", "3c", 0, 0.5, 0.5], ["Zn", "1a", 0, 0, 0], ["S", "4e", 0.2365, 0.2365, 0.2365]], "relaxed_in": "r²SCAN", "starting_structure": "a calculated one from the Materials Project"}, "ground_state": {"method": "r²SCAN", "program": "dft", "energy_above_hull_meV_per_atom": 13, "magnetic_order": "none"}, "notes_on_the_results": {"notes": ["The bands are r²SCAN's, corrected by a fit to HSE06's own levels at 35 k-points. Near the edges the fit misses a point that is left out of it by about 3 meV, on average.", "The bands have a gap of 2.31 eV, against a gap of 1.72 eV in r²SCAN with spin–orbit coupling.", "Within 0.3 eV of their bottom, the conduction bands have minima at Γ (one valley).", "A null Seebeck coefficient at one doping is where the Fermi level would lie over 0.5 eV beyond the gap, which wasn't calculated."], "on_the_method": {"known_error": "In our only tests with gaps over 1 eV in r²SCAN, on three oxides and TiCoSb, whose gaps reach 2.2 eV, it fell short of all 14 measured coefficients, typically by a third."}}, "run_times": {"this_property": ["r²SCAN+SOC single point with band energies, 3 runs (8 atoms, 54 k-points): from 15 s (bands at 2 k-points) to 28 s (bands at 19 k-points) on 4 vCPUs (AMD EPYC), summing to 60 s.", "r²SCAN+SOC single point with band energies, 2 runs (8 atoms, 54 k-points): 20 s (bands at 46 k-points) and 23 s (bands at 60 k-points) on 16 vCPUs (AMD EPYC).", "Gaussian-process model of a hybrid's correction to the bands, 3 runs: 1 s each on 4 vCPUs (Intel Xeon), summing to 3 s.", "HSE06+SOC single point with band energies, 2 runs (8 atoms, 3×3×3 k-mesh, light settings): 2.1 min (bands at 13 k-points) and 3.7 min (bands at 18 k-points) on 16 vCPUs (AMD EPYC).", "BoltzTraP2, band interpolation and Boltzmann transport (8 atoms, 18 bands, 94 irreducible k-points): 6 s on 4 vCPUs (Intel Xeon).", "BoltzTraP2, band interpolation and search for valleys (8 atoms, 18 bands, 94 irreducible k-points): 2 s on 4 vCPUs (Intel Xeon).", "Together these used 1.8 vCPU-hours."]}}